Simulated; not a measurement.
{"formula": "Li2PbCdO4", "space_group": "I-42m", "property": "orbital make-up of the electronic states", "method": {"name": "r²SCAN, with Löwdin's projections of the states", "program": "our DFT code", "known_error": "In our tests on 61 crystals, our DFT code and VASP agreed within 0.05 eV on a centre and 1 point on a share nine times in ten, but another choice of orbitals often changes a share by 10 to 60% of itself, and typically moves a centre by 0.1 eV, or by 0.3 for an early metal's d and 0.7 for a metal's p."}, "notes": ["Our DFT code projects the states on free atoms' orbitals, made orthogonal by Löwdin's method, and our own script averages over energy, so counts and shares are approximate.", "A shell's centre is the mean energy of the middle 80% of its filled states, over all its element's atoms, and its marks are the means around their 10% and 90% points. Its count includes its share of the bonds, so a formally empty shell has one too.", "What a shell has below the lowest energy that is counted, as in the 2s bands of N, O and F, is left out, so its count can be short.", "In our tests against measurement (in arXiv:1505.05245 and arXiv:2007.11150), r²SCAN put the d states of Zn and Cd 1.6 to 3.2 eV too high.", "Energies are from the valence-band top, and states are counted down to −12 eV, or −17 for Pb 6s and Cd 4d. A shell may have gaps between its marks, so its centre is a mean and needn't be a level. Weight in a distant band can pull a mark far out, and the centre too.", "The shares of the highest filled and the lowest empty state are means over any states that are degenerate with them. Those within 0.3 eV can differ, since a flatter band nearby can outweigh that state.", "These states are calculated without spin–orbit coupling, which would split Pb 6p.", "The remaining notes are on the crystal's structure and ground state.", "The gap of an oxide of Zn, Cd, In or tetravalent Sn in r²SCAN is often half the real one."], "caution": "Some of these results are doubtful; see the notes after them.", "structure": {"cell": {"a": 5.165, "c": 7.551}, "sites": [["Li", "4d", 0, 0.5, 0.25], ["Pb", "2a", 0, 0, 0], ["Cd", "2b", 0, 0, 0.5], ["O", "8i", 0.2397, 0.2397, 0.1486]], "relaxed_in": "r²SCAN", "starting_structure": "a calculated one from the Alexandria database"}, "values": {"filled_shells": {"Pb 6s": {"electrons_per_atom": 1.0, "centre_eV": -6.3, "lower_mark_eV": -7.1, "upper_mark_eV": -5.0}, "Pb 6p": {"electrons_per_atom": 1.0, "centre_eV": -2.57, "lower_mark_eV": -4.2, "upper_mark_eV": -1.3}, "Cd 4d": {"electrons_per_atom": 9.9, "centre_eV": -6.03, "lower_mark_eV": -6.4, "upper_mark_eV": -4.5}, "O 2p": {"electrons_per_atom": 5.1, "centre_eV": -1.42, "lower_mark_eV": -4.0, "upper_mark_eV": -0.3}}, "shares_within_0.3_eV_of_the_valence_band_top_percent": {"O 2p": 91, "Cd 4d": 6, "the rest": 3}, "shares_within_0.3_eV_of_the_conduction_band_bottom_percent": {"O 2p": 40, "Pb 6s": 13, "Cd 4d": 1, "the rest": 45}, "shares_of_the_highest_filled_state_percent": {"O 2p": 90, "Cd 4d": 7, "the rest": 3}, "shares_of_the_lowest_empty_state_percent": {"O 2p": 35, "Pb 6s": 13, "Cd 4d": 1, "the rest": 51}}, "ground_state": {"method": "r²SCAN", "program": "our DFT code", "energy_above_hull_meV_per_atom": 42, "magnetic_order": "none"}, "repeats": [{"of": "the analysis of the shells", "report": ["Our own script projected VASP's r²SCAN states of our DFT code's structure on free atoms' orbitals, made orthogonal by Löwdin's method, so counts and shares are approximate.", "Filled states per atom, of the shells that this analysis covers, with their centre, and in brackets their mean energies around the 10% and the 90% mark: Pb 6s, 0.9 electrons at −6.33 eV (−7.06 to −5.02); Pb 6p, 1.0 electrons at −2.58 eV (−4.27 to −1.30); Cd 4d, 9.9 electrons at −5.97 eV (−6.36 to −4.36); O 2p, 5.1 electrons at −1.43 eV (−4.11 to −0.31).", "Energies are from the valence-band top, and states are counted down to −12 eV, or −17 for Pb 6s and Cd 4d. A shell may have gaps between its marks, and a little weight in a distant band can pull either one far out."]}, {"of": "the analysis of the band edges", "report": ["Our own script projected VASP's r²SCAN states of our DFT code's structure on free atoms' orbitals, made orthogonal by Löwdin's method, so counts and shares are approximate.", "States within 0.3 eV of the valence-band top: 91% O 2p, 6% Cd 4d and 3% in other orbitals. The highest filled state itself is 90% O 2p and 7% Cd 4d.", "States within 0.3 eV of the conduction-band bottom: 40% O 2p, 13% Pb 6s, 1% Cd 4d and 46% in other orbitals. The lowest empty state itself is 35% O 2p, 13% Pb 6s, 1% Cd 4d and 51% in other orbitals.", "The analysis covers only Pb 6s, Pb 6p, Cd 4d and O 2p, so any other shell, such as the s of Li and Cd, counts among the other orbitals, however large its part."]}], "notes_on_the_results": {"notes": ["The rest of the states lies in shells that aren't named, such as most elements' outer s, or in no orbital, as between the atoms. At the conduction-band bottom it is so large that the named shells are a poor description. Most metals' empty p shells aren't projected on, so their neighbours' counts and shares take in part of that weight."]}, "run_times": {"this_property": ["Our DFT code, r²SCAN single point with density of states (8 atoms, 7×7×7 k-mesh, 15×15×15 k-mesh for the density of states): 14 s on 16 vCPUs (Intel Xeon)."]}}